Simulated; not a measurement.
{"formula": "RhPtZn3Sn2", "space_group": "P6_3/mmc", "property": "plasma frequency and Fermi velocity", "method": {"name": "r²SCAN", "program": "The DFT code and BoltzTraP2 26.3.1", "known_error": "In our tests on 28 metals, its plasma frequencies missed the measured ones by 13% in the median and were mostly too high, most of all in the magnets Fe and FeSn, at 1.7 and 2.6 times the measured."}, "notes": ["BoltzTraP2 interpolated the bands from 8775 irreducible k-points. The sums over the Fermi surface are at 300 K, without spin–orbit coupling. The plasma frequency is Drude's, unscreened. All electrons are taken to have one mean free path λ, which isn't calculated. Correlations that make electrons heavier are left out."], "values": {"plasma_frequency_eV": 5.51, "rms_fermi_velocity_1e5_m_per_s": 7.82, "resistivity_times_mean_free_path_1e-16_ohm_m2": 13.0, "lowest_plasma_frequency_eV": 4.48, "highest_plasma_frequency_eV": 5.96, "resistivity_times_mean_free_path_along_best_axis_1e-16_ohm_m2": 11.1, "resistivity_times_mean_free_path_along_worst_axis_1e-16_ohm_m2": 19.7}, "structure": {"cell": {"a": 4.285, "c": 15.635}, "sites": [["Rh", "2c", "1/3", "2/3", 0.25], ["Pt", "2a", 0, 0, 0], ["Zn", "2d", "1/3", "2/3", 0.75], ["Zn", "4e", 0, 0, 0.1697], ["Sn", "4f", "1/3", "2/3", 0.0762]], "relaxed_in": "r²SCAN", "starting_structure": "a calculated one, made by putting other elements into a structure from the Materials Project or the Crystallography Open Database and relaxing it with the learned potential PET-OMat"}, "ground_state": {"method": "r²SCAN", "program": "dft", "energy_above_hull_meV_per_atom": 10, "magnetic_order": "none"}, "notes_on_the_results": {"notes": ["The plasma frequency is 5.96 eV in the ab plane and 4.48 along c, with a root mean square of 5.51. On their own k-mesh, these sums have 0.34 states per eV and atom at the Fermi level.", "The resistivity times λ is 11.1 × 10⁻¹⁶ Ω m² in the ab plane and 19.7 along c, with a harmonic mean of 13.0."]}, "run_times": {"this_property": ["r²SCAN single point with band energies (14 atoms, 243 k-points, bands at 32 k-points): 14 s on 4 vCPUs (AMD EPYC).", "r²SCAN single point with band energies, 20 runs (14 atoms, 243 k-points): from 13 s (bands at 81 k-points) to 76 s (bands at 1,254 k-points) on 16 vCPUs (AMD EPYC), summing to 15 min.", "BoltzTraP2, band interpolation and Boltzmann transport, 6 runs (14 atoms, 9 bands): from 7 s (32 irreducible k-points) to 1.9 min (3,069 irreducible k-points) on 4 vCPUs (AMD EPYC), summing to 3.0 min.", "BoltzTraP2, band interpolation and Boltzmann transport (14 atoms, 9 bands, 8,775 irreducible k-points): 10 min on 32 vCPUs (AMD EPYC).", "Together these used 9.7 vCPU-hours."]}}